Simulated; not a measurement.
{"formula": "Fe7Ga", "space_group": "I4/mmm", "property": "magnetocrystalline anisotropy and orbital moments", "method": {"name": "r²SCAN with spin–orbit coupling, in the projected form, by second variation, summed by tetrahedra, without the spins' canting", "program": "dft", "known_error": "On 20 ferromagnetic metals in our tests, given their measured structures and orders, it had the measured easy direction for 16 and the anisotropy constant within a factor of two for 10, but another order can reverse its sign. r²SCAN has no unique form for spins that can tilt. On 60 random magnets with small cells, in the DFT code but with smearing, older PAW data and coarser k-meshes, the spin–orbit part in its multicollinear form, which we trust less, differed from the projected form's by a median of 21%, and had the other sign for 6."}, "notes": ["Spin–orbit coupling is added to the collinear state by second variation. In r²SCAN the spin moments within atomic spheres are Fe1 2.62, Fe2 2.74, Fe3 2.73, Ga −0.12 μB.", "The anisotropy field is 2K/M, the magnetic hardness is √(K/μ₀M²), and the bound on the energy product is for a coercivity as large as that field.", "The anisotropy is for 0 K, and includes the dipolar energy. We haven't tested the orbital moments against measurements.", "An element's sites are numbered as they come in the structure.", "The remaining notes are on the crystal's structure and ground state.", "r²SCAN puts the magnetic metals Cr, Fe and Co too low in energy beside many of their compounds, so one that has been made can seem unstable, most of all where that element is among its competing phases.", "r²SCAN can give a metal moments that are too large, or that the real one lacks, and can choose the wrong order."], "values": {"anisotropy_constant_MJ_per_m3": 0.45, "anisotropy_energy_meV_per_magnetic_atom": 0.038, "easy_axis": "c", "direction_is_clear_of_the_k_point_error": true, "anisotropy_field_T": 0.52, "magnetic_hardness_parameter": 0.34, "bound_on_the_energy_product_kJ_per_m3": 692, "spin_magnetisation_T": 2.2, "orbital_moments_μB": {"spins along c": {"Fe1": 0.045, "Fe2": 0.052, "Fe3": 0.054}, "spins along a": {"Fe1": 0.048, "Fe2": 0.048, "Fe3": 0.051}}}, "measured": ["Measured on Fe0.875Ga0.125 (alloy, Im-3m): magnetic anisotropy constant 0.055 MJ/m³ (single crystal)."], "structure": {"cell": {"a": 4.062, "c": 11.517}, "sites": [["Fe", "2a", 0, 0, 0], ["Fe", "4e", 0, 0, 0.2511], ["Fe", "8g", 0, 0.5, 0.1282], ["Ga", "2b", 0, 0, 0.5]], "relaxed_in": "r²SCAN", "starting_structure": "a calculated one from the Alexandria database"}, "ground_state": {"method": "r²SCAN", "program": "dft", "energy_above_hull_meV_per_atom": 3, "magnetic_order": "ferromagnetic"}, "notes_on_the_results": {"notes": ["The easy axis is c. Spins at right angles to it, along a, cost 0.0383 meV per magnetic atom more, so K = 0.45 MJ/m³, to within about 0.03 from the k-points and how they are summed.", "In meV per magnetic atom, the energy along a less that along c is made of +0.0380 from spin–orbit coupling in second variation with smearing, +0.0045 from removing the smearing and −0.0042 from the dipolar fields between the atoms (without a sample's shape). Half the change in each element's spin–orbit energy is Fe +0.0363, Ga −0.0001. That splits what two elements cause together equally between them, and would add up to the first part if second order were exact.", "Orbital moments are means over a site's atoms, projected on orthogonalised (Löwdin) atomic orbitals, in second variation, and positive where parallel to the atom's spin.", "The dipolar part is summed over the spin density of the run without spin–orbit coupling. It leaves out each atom's field on itself, taking an atom to be all the points that lie nearest to it.", "In its projected form, r²SCAN sees the spin density only along the direction that is being tested, so a tilt of the spins away from that direction has no exchange field. Symmetry lets the spins cant when they lie along some of these directions. The projected form leaves out the energy of that canting, which can exceed the whole anisotropy, and reverse its sign.", "The finest k-mesh has 4,096 points. The directions' energies are summed on it by tetrahedra, which have no smearing but converge more slowly with the k-mesh. The density, the spin and orbital moments and the elements' shares have a Gaussian smearing of 0.1 eV. The PAW data and the cutoff, of 561 eV, are the defaults of the DFT code."]}, "run_times": {"this_property": ["r²SCAN single point (8 atoms, 512 k-points, spin-polarised): 28 s on 4 vCPUs (Intel Xeon).", "NumPy and SciPy, dipolar sum over the spin density: 5 s on 4 vCPUs (Intel Xeon).", "r²SCAN single point with force-theorem magnetic anisotropy, continued from the converged state, 2 runs (8 atoms, 512 k-points, spin-polarised): 79 s and 4.3 min (4,096-point k-mesh for the non-self-consistent bands) on 4 vCPUs (Intel Xeon).", "Together these used 25 vCPU-minutes."]}}